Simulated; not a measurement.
{"series": "AlN with 8 Ca on cation sites and 8 X on cation sites, in a cell of 48 formula units, as a film at -1% strain", "what_changes": "the element X", "about": "These values are gathered from the members' own records, and the series may have further members that aren't given here. A pair of members is compared in the methods that have both. The methods disagree on it if two put it in opposite orders, each by more than any stated margin, and it's otherwise too close to tell if one is within that margin. Signs are counted likewise. A percentage is null where the mean size is within the margin. Agreement between methods doesn't show that they're right.", "quantities": [{"quantity": "the wurtzite phase's gap, in eV", "methods_and_checks": ["DFT, from structures that the learned potential PET-MAD proposed. Each semilocal functional has its own relaxations, and any other method is a single point on those of r²SCAN+rVV10. A film is a bulk cell, strained from its own composition's stress-free wurtzite phase. The gap counts a defect's level. The nearest checks against measurements follow. The HSE06 gap, against AlScN, AlBN, AlYN and ZnMgO films: 12% off on 13 values (mark 10%); the changes are 39% off; 7 of 8 go the right way. This missed our marks."], "members": [{"member": "Ti", "r²SCAN+rVV10": 1.61, "r²SCAN": 1.61, "PBEsol": 1.36, "LDA": 1.34, "HSE06": 2.48}, {"member": "Zr", "r²SCAN+rVV10": 1.93, "r²SCAN": 1.95, "PBEsol": 1.6, "LDA": 1.56, "HSE06": 2.69}, {"member": "Hf", "r²SCAN+rVV10": 2.17, "r²SCAN": 2.2, "PBEsol": 1.81, "LDA": 1.76, "HSE06": 2.95}, {"member": "Si", "r²SCAN+rVV10": 2.99, "r²SCAN": 3.0, "PBEsol": 2.43, "LDA": 2.64, "HSE06": 3.75}], "agreement": {"margin": 0.03, "all methods": {"on_each_member's_sign": {"agree": 4, "disagree": 0}, "on_each_pair's_order": {"agree": 6, "disagree": 0}}, "r²SCAN against r²SCAN+rVV10": {"on_each_member's_sign": {"agree": 4, "disagree": 0}, "on_each_pair's_order": {"agree": 6, "disagree": 0}, "mean_difference": 0.015, "mean_absolute_difference_as_percent_of_the_mean_size": 0.7, "mean_absolute_difference_in_changes_between_members_as_percent_of_their_mean_size": 2.3}, "PBEsol against r²SCAN+rVV10": {"on_each_member's_sign": {"agree": 4, "disagree": 0}, "on_each_pair's_order": {"agree": 6, "disagree": 0}, "mean_difference": -0.375, "mean_absolute_difference_as_percent_of_the_mean_size": 17.2, "mean_absolute_difference_in_changes_between_members_as_percent_of_their_mean_size": 21.9}, "LDA against r²SCAN+rVV10": {"on_each_member's_sign": {"agree": 4, "disagree": 0}, "on_each_pair's_order": {"agree": 6, "disagree": 0}, "mean_difference": -0.35, "mean_absolute_difference_as_percent_of_the_mean_size": 16.1, "mean_absolute_difference_in_changes_between_members_as_percent_of_their_mean_size": 10.0}, "HSE06 against r²SCAN+rVV10": {"on_each_member's_sign": {"agree": 4, "disagree": 0}, "on_each_pair's_order": {"agree": 6, "disagree": 0}, "mean_difference": 0.792, "mean_absolute_difference_as_percent_of_the_mean_size": 36.4, "mean_absolute_difference_in_changes_between_members_as_percent_of_their_mean_size": 8.0}}}, {"quantity": "the barrier to uniform reversal by the layered hexagonal structure, in meV per formula unit", "methods_and_checks": ["DFT, from structures that the learned potential PET-MAD proposed. Each semilocal functional has its own relaxations, and any other method is a single point on those of r²SCAN+rVV10. A film is a bulk cell, strained from its own composition's stress-free wurtzite phase. A barrier is its top over the starting state, so it leaves out the larger climb from any lower structure on the way. Barriers have no measured values. The nearest checks against measurements follow, for r²SCAN+rVV10. The steepest slope of a uniform reversal's energy against its polarisation, in stress-free cells, against alloy films' coercive fields: 4.0 times as large on 9 values (mark 50%). This missed our marks. In clamped AlScN it's 6 times. Films switch by nuclei and moving walls. That slope's relative changes, against those of coercive fields: the changes are 39% off; 12 of 14 go the right way. This met our marks."], "members": [{"member": "Ti", "r²SCAN+rVV10": 404.0, "r²SCAN": 412.0, "PBEsol": 356.7, "LDA": 355.6, "HSE06": 405.3}, {"member": "Zr", "r²SCAN+rVV10": 364.0, "r²SCAN": 371.0, "PBEsol": 321.7, "LDA": 321.2, "HSE06": 361.8}, {"member": "Hf", "r²SCAN+rVV10": 377.4, "r²SCAN": 383.8, "PBEsol": 331.4, "LDA": 331.0, "HSE06": 380.2}, {"member": "Si", "r²SCAN+rVV10": 536.9, "r²SCAN": 532.7, "PBEsol": 497.3, "LDA": 509.5, "HSE06": 535.0}], "agreement": {"margin": 2.0, "all methods": {"on_each_member's_sign": {"agree": 4, "disagree": 0}, "on_each_pair's_order": {"agree": 6, "disagree": 0}}, "r²SCAN against r²SCAN+rVV10": {"on_each_member's_sign": {"agree": 4, "disagree": 0}, "on_each_pair's_order": {"agree": 6, "disagree": 0}, "mean_difference": 4.3, "mean_absolute_difference_as_percent_of_the_mean_size": 1.5, "mean_absolute_difference_in_changes_between_members_as_percent_of_their_mean_size": 6.8}, "PBEsol against r²SCAN+rVV10": {"on_each_member's_sign": {"agree": 4, "disagree": 0}, "on_each_pair's_order": {"agree": 6, "disagree": 0}, "mean_difference": -43.8, "mean_absolute_difference_as_percent_of_the_mean_size": 10.4, "mean_absolute_difference_in_changes_between_members_as_percent_of_their_mean_size": 4.9}, "LDA against r²SCAN+rVV10": {"on_each_member's_sign": {"agree": 4, "disagree": 0}, "on_each_pair's_order": {"agree": 6, "disagree": 0}, "mean_difference": -41.2, "mean_absolute_difference_as_percent_of_the_mean_size": 9.8, "mean_absolute_difference_in_changes_between_members_as_percent_of_their_mean_size": 12.2}, "HSE06 against r²SCAN+rVV10": {"on_each_member's_sign": {"agree": 4, "disagree": 0}, "on_each_pair's_order": {"agree": 6, "disagree": 0}, "mean_difference": 0.0, "mean_absolute_difference_as_percent_of_the_mean_size": 0.5, "mean_absolute_difference_in_changes_between_members_as_percent_of_their_mean_size": 3.3}}}, {"quantity": "the barrier on the lowest free path found, in meV per formula unit", "methods_and_checks": ["DFT, from structures that the learned potential PET-MAD proposed. Each semilocal functional has its own relaxations, and any other method is a single point on those of r²SCAN+rVV10. A film is a bulk cell, strained from its own composition's stress-free wurtzite phase. A barrier is its top over the starting state, so it leaves out the larger climb from any lower structure on the way. On a free path the rows of atoms needn't reverse in step, so its barrier depends on the cell's size. The main method is r²SCAN+rVV10. The other methods have only the saddle that is highest in the main one. Barriers have no measured values. The nearest checks against measurements follow, for r²SCAN+rVV10. The steepest slope of a uniform reversal's energy against its polarisation, in stress-free cells, against alloy films' coercive fields: 4.0 times as large on 9 values (mark 50%). This missed our marks. In clamped AlScN it's 6 times. Films switch by nuclei and moving walls. That slope's relative changes, against those of coercive fields: the changes are 39% off; 12 of 14 go the right way. This met our marks."], "members": [{"member": "Ti", "r²SCAN+rVV10": 58.3, "r²SCAN": 54.4, "PBEsol": 58.3, "LDA": 60.9, "HSE06": 53.4}, {"member": "Zr", "r²SCAN+rVV10": 26.3, "r²SCAN": 23.6, "PBEsol": 29.4, "LDA": 30.2, "HSE06": 21.1}, {"member": "Hf", "r²SCAN+rVV10": 42.3, "r²SCAN": 40.0, "PBEsol": 42.6, "LDA": 44.1, "HSE06": 37.6}, {"member": "Si", "r²SCAN+rVV10": 70.9, "r²SCAN": 68.6, "PBEsol": 68.2, "LDA": 70.0, "HSE06": 68.5}], "agreement": {"margin": 2.0, "all methods": {"on_each_member's_sign": {"agree": 4, "disagree": 0}, "on_each_pair's_order": {"agree": 6, "disagree": 0}}, "r²SCAN against r²SCAN+rVV10": {"on_each_member's_sign": {"agree": 4, "disagree": 0}, "on_each_pair's_order": {"agree": 6, "disagree": 0}, "mean_difference": -2.8, "mean_absolute_difference_as_percent_of_the_mean_size": 5.7, "mean_absolute_difference_in_changes_between_members_as_percent_of_their_mean_size": 3.5}, "PBEsol against r²SCAN+rVV10": {"on_each_member's_sign": {"agree": 4, "disagree": 0}, "on_each_pair's_order": {"agree": 6, "disagree": 0}, "mean_difference": 0.175, "mean_absolute_difference_as_percent_of_the_mean_size": 3.1, "mean_absolute_difference_in_changes_between_members_as_percent_of_their_mean_size": 11.8}, "LDA against r²SCAN+rVV10": {"on_each_member's_sign": {"agree": 4, "disagree": 0}, "on_each_pair's_order": {"agree": 6, "disagree": 0}, "mean_difference": 1.85, "mean_absolute_difference_as_percent_of_the_mean_size": 4.7, "mean_absolute_difference_in_changes_between_members_as_percent_of_their_mean_size": 10.1}, "HSE06 against r²SCAN+rVV10": {"on_each_member's_sign": {"agree": 4, "disagree": 0}, "on_each_pair's_order": {"agree": 6, "disagree": 0}, "mean_difference": -4.3, "mean_absolute_difference_as_percent_of_the_mean_size": 8.7, "mean_absolute_difference_in_changes_between_members_as_percent_of_their_mean_size": 5.7}}}, {"quantity": "the polarisation that reverses by the layered hexagonal structure, in μC/cm²", "methods_and_checks": ["DFT, from structures that the learned potential PET-MAD proposed. Each semilocal functional has its own relaxations, and any other method is a single point on those of r²SCAN+rVV10. A film is a bulk cell, strained from its own composition's stress-free wurtzite phase. The nearest checks against measurements follow, for r²SCAN+rVV10. The polarisation, against the remanent one of AlScN, AlBN, AlYN, AlGdN, GaScN and ZnMgO films: 7% off on 15 values (mark 10%); the changes are 37% off; 6 of 6 go the right way. This met our marks."], "members": [{"member": "Ti", "r²SCAN+rVV10": 124.0, "r²SCAN": 123.8, "PBEsol": 123.1, "LDA": 124.7}, {"member": "Zr", "r²SCAN+rVV10": 116.9, "r²SCAN": 116.8, "PBEsol": 116.0, "LDA": 117.1}, {"member": "Hf", "r²SCAN+rVV10": 118.0, "r²SCAN": 117.9, "PBEsol": 117.2, "LDA": 118.6}, {"member": "Si", "r²SCAN+rVV10": 132.1, "r²SCAN": 131.5, "PBEsol": 131.3, "LDA": 133.5}], "agreement": {"margin": 0.3, "all methods": {"on_each_member's_sign": {"agree": 4, "disagree": 0}, "on_each_pair's_order": {"agree": 6, "disagree": 0}}, "r²SCAN against r²SCAN+rVV10": {"on_each_member's_sign": {"agree": 4, "disagree": 0}, "on_each_pair's_order": {"agree": 6, "disagree": 0}, "mean_difference": -0.25, "mean_absolute_difference_as_percent_of_the_mean_size": 0.2, "mean_absolute_difference_in_changes_between_members_as_percent_of_their_mean_size": 3.1}, "PBEsol against r²SCAN+rVV10": {"on_each_member's_sign": {"agree": 4, "disagree": 0}, "on_each_pair's_order": {"agree": 6, "disagree": 0}, "mean_difference": -0.85, "mean_absolute_difference_as_percent_of_the_mean_size": 0.7, "mean_absolute_difference_in_changes_between_members_as_percent_of_their_mean_size": 0.8}, "LDA against r²SCAN+rVV10": {"on_each_member's_sign": {"agree": 4, "disagree": 0}, "on_each_pair's_order": {"agree": 6, "disagree": 0}, "mean_difference": 0.725, "mean_absolute_difference_as_percent_of_the_mean_size": 0.6, "mean_absolute_difference_in_changes_between_members_as_percent_of_their_mean_size": 7.2}}}]}